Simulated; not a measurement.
{"film": "amorphous In–Ga oxide (In:Ga = 1:5)", "defect": "an added H₂ molecule", "series": "H₂ molecules in amorphous In–Ga oxide (In:Ga = 1:5), from site to site", "method": "Plane-wave PAW DFT in our DFT code, at the one k-point (¼, ¼, ¼) and at the film's own fixed lattice. r²SCAN found the structures, with the middle of a smooth cutoff at 330 eV in the searches and then at 540 eV. HSE06, DD-PBE0 and HISS are single points at those structures, at 510 eV. DD-PBE0 has 1/ε∞ = 0.298 of exact exchange, by the film's calculated ε∞, and HISS is a double range-separated hybrid. An even number of electrons was relaxed without spin, and then tested for a lower magnetic state in r²SCAN, but in the hybrids only at saddles with a narrow gap. \"HSE06, relaxed\" is no single point, but has each structure converged again in HSE06. At each charge DFT relaxed starting structures about the site, and for a full shell that stayed there a learned potential proposed more. The lowest form at the site was taken, which needn't be the lowest in the cell. Where hops were searched, it then settled, step by step, into any lower minimum that it reaches with its electrons kept, either over less than 0.2 eV or, if that minimum is no hop away, by a way no higher than its lowest hop. Values are for the settled form unless they say otherwise. Only intact H₂ was searched, and a split pair may lie lower. Its turning is treated as a harmonic vibration, which is crude in a wide void. A formation energy has the Fermi level at the conduction edge, counts O from ½O₂ and H from ½H₂ at rest, and has Kumagai and Oba's correction for a charge's images. A level (q/q′) is the Fermi level at which those charges tie. Levels are counted from the same method's conduction edge in the perfect cell, with its atoms at rest, so a negative one is in the gap and a positive one in the band. That edge is at Γ, from a 2×2×2 mesh. Electrons that spread over more than a quarter of the atoms are the band's, and give no value. Atoms' shares and charges, lengths and harmonic wavenumbers are r²SCAN's. A free energy adds the ideal gas and three modes for each atom that comes or goes, and no other change in the film's vibrations or edges. To see whether the glass itself had relaxed, each full shell's form was undone, with any missing O put back in the best of up to 25 holes. A form one hop away wasn't, and may include such a gain. It's the end of one of the lowest few hops, and others may end lower. In, Ga and Zn count as bonded to O within 2.65, 2.35 and 2.5 Å, and to H within 2.45, 2.2 and 2.25. A bond to O is broken or made if it passes that by 0.15 Å on both sides. Coordinates are in Å from the O, the vacant site, the H or the middle of two H.", "film's_making": "The film is modelled by 8 cubic, periodic and stoichiometric cells of 180 atoms, with no surface and no hydrogen of their own. A learned potential cooled each from a melt, at 10 K/ps from 1,900 to 700 K, at no pressure. r²SCAN relaxed the cells to zero pressure, though a cube keeps a shear stress of about 1 GPa, and aged them: it put a vacancy (neutral, and +2) or a proton at each O, or a hydride beside each metal atom, relaxed, undid that and relaxed again, and kept any form that was over 0.04 eV lower with no O–O or metal–metal bond. A wider search can still find lower ones. A sputtered or ALD film isn't made so, and its structure may differ.", "known_errors": "At 34 sites r²SCAN's search was repeated with twice the effort and another seed. Of their 60 forms, 49 kept their energy within 0.05 eV. Seven came out lower, by up to 0.4 eV (about 30% of r²SCAN's gap), and four higher, by up to 0.75. Forms in five compositions were relaxed again in cells eight times as large, in r²SCAN at the lower cutoff and with no new search. Some bare vacancies then gave their electrons to the band, and fell by 0.4 to 1.5 eV (30% of r²SCAN's gap or more), so the small cell can hold forms that a film wouldn't. They were all three neutral ones whose filled level lay within 0.3 eV of the conduction edge, three of 13 from there to 0.7, and seven of nine at +1 within 0.6, but none of 13 deeper forms. With electrons kept at the defect, 39 levels moved by 0.05 eV (root mean square; 4% of that gap), and 81 formation energies by 0.06, but 20 others, in which more than five atoms move over 0.5 Å, by 0.18 (15%). At the same structures, 16 r²SCAN levels differed in VASP by 0.04 eV, and 40 formation energies by 0.07 (root mean squares; 3 and 5% of the gap). From each method's conduction edge, 29 levels lay on average 0.57 eV higher in r²SCAN than in the RPA with G₀W₀'s edge, and 0.40 higher in HSE06 (19 and 14% of G₀W₀'s gap). DD-PBE0's and HISS's differed from the RPA's by 2 and 5% of it (root mean squares), though their gaps are 17% wider.", "lab_check": "We found no measured energy of H₂ in such a film, so that is unchecked. In crystalline ZnO, r²SCAN's harmonic H–H stretch was 1.4% under the one that measured lines imply.", "cell": {"atoms": "In12 Ga60 O108", "side_Å": 12.97, "film's_density_g/cm³": 5.5}, "site": "cell 1, site 157, an O that was chosen beside its cell's widest void", "cell's_gap_eV": {"r²SCAN": 2.09, "HSE06": 3.2, "DD-PBE0": 4.38, "HISS": 4.18, "HSE06, relaxed": 3.23}, "charges": [{"charge": "0", "starting_structures": "33, of which 5 went to another place or bonding", "hydrogen_is": "H₂", "hydrogen": [{"nearest_O_Å": 2.407, "other_H_Å": 0.75, "Bader_charge_e": -0.07}, {"nearest_O_Å": 2.075, "other_H_Å": 0.75, "Bader_charge_e": 0.06}], "from_the_chosen_site_Å": 2.3, "film's_change": {"furthest_move": "O by 0.14 Å"}, "atoms_within_3.5_Å_xyz": "H -0.31 0.17 0.13; H 0.31 -0.17 -0.13; O 2.14 -1.14 -0.10; Ga -1.51 -0.81 -1.74; O -1.16 1.85 1.63; O -2.65 0.33 -0.59; Ga -1.98 2.01 -0.04; O 0.03 -1.90 -2.16; O -1.84 -2.25 -0.41; O 0.43 0.48 2.90; Ga -1.46 -2.21 1.37; O 0.26 -2.19 2.03; Ga 0.71 2.16 2.00; O -0.73 0.51 -2.95; O -0.83 2.69 -1.32; O 2.35 1.66 1.21; Ga 3.15 0.36 0.19; Ga 1.74 -2.23 -1.53; O 2.74 1.57 -1.25; Ga 1.97 -2.45 1.30; O -2.33 -0.87 2.36; Ga -1.40 0.58 3.12", "H's_wavenumbers_cm⁻¹": [4247, 610, 564, 430, 384, 264], "formation_energy_eV": {"r²SCAN": 0.12, "HSE06": 0.24, "DD-PBE0": 0.22, "HISS": 0.18, "HSE06, relaxed": 0.25}, "to_add_for_a_free_energy_eV": {"for its H, against 0.05 bar of H₂": {"100 °C": 0.6, "250 °C": 0.82, "400 °C": 1.02}}}], "note_on_the_runs": "A run of rough relaxations has up to four, with the time of all and the steps of the longest.", "run_times": ["rough r²SCAN relaxations of a search, in our DFT code, 10 runs (180 to 182 atoms): 62 to 1,970 s each on 4 vCPUs (AMD EPYC, Intel Xeon).", "relaxations with a learned potential, and not DFT (182 atoms): 7 s on one shared H100.", "r²SCAN relaxation and single point, in our DFT code (182 atoms): 407 s on 8 vCPUs (Intel Xeon).", "single points in HSE06, DD-PBE0, HISS, with the search for lower states, in our DFT code (182 atoms): 71 s on one H100.", "HSE06 relaxation and single point, in our DFT code (182 atoms): 23 s on one H100.", "r²SCAN force constants by finite differences, in our DFT code (182 atoms): 791 s on 8 vCPUs (Intel Xeon).", "the molecule H₂ in each method, in our DFT code (2 atoms): 52 s on one H200.", "rough r²SCAN relaxations of a search, in our DFT code (180 atoms): 7 s on one H200.", "r²SCAN relaxation and single point, in our DFT code (180 atoms): 11 s on one H200.", "single points in HSE06, DD-PBE0, HISS, with the search for lower states, in our DFT code (180 atoms): 41 s on one H200.", "HSE06 relaxation and single point, in our DFT code (180 atoms): 24 s on one H200.", "single points in r²SCAN, HSE06, DD-PBE0, HISS, with the search for lower states, in our DFT code (180 atoms): 135 s on one H200.", "single points in HSE06, with the search for lower states, in our DFT code (180 atoms): 35 s on one H200."]}